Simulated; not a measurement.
{"material": "amorphous SiO₂/largely crystalline HfO₂ with an oxide layer of 75% Li and 25% Mo", "family": "dipole layers between amorphous silica and largely crystalline hafnia", "design": {"dopant": "Mo", "codopant": "Li", "share": 75}, "added_cations_1e14_per_cm2": {"Li": 5.44, "Mo": 1.81}, "method": "Learned potentials made this structure. NEP89 quenched the two films, and PET-MAD relaxed them, and then, with every mass set to 25 u, melted the middle of the stack at 5000 K, held it at 3200 K for 4.5 ps, cooled it to 1400 K in 9 ps and then to 100 K, and relaxed it. r²SCAN at 500 eV (PAW, Γ point, dipole correction) then relaxed it for up to 12 steps, towards 0.12 eV/Å. Atoms tagged 0 stayed where the potentials put them, and those tagged 2 moved as one body. The undoped stacks' and crystalline oxides' values were calculated beforehand in the DFT code, with the same PAW files. A threshold shift is the vacuum step of a blank, which is the same stack with a layer of HfO₂, less this stack's.", "check_against_measurements": "This method missed its check: for six elements, differences between mean shifts were 0.32 V off, where 0.25 was allowed and predicting no change gives 0.44. That supports a large change's direction, and not its size. The other quantities are unchecked. No measured shift was compared for Li. No measured shift was compared for Mo.", "limits": "There is no silicon channel, gate metal or fixed charge, and the layer was put at the interface by hand. The potentials have no explicit long-range electrostatics. PET-MAD's energies favour large dipoles more than r²SCAN's do, so it probably exaggerates differences between layers. The slab's free faces can set its gap. The melt's height is fixed by an assumed volume for each oxide, which the added thickness mostly repeats.", "note": "This is one small glass. Its step scatters from glass to glass by 0.6 to 1.2 V, depending on the layer, so only the mean of many is a prediction. A state's shares are as the DFT code divides it among the atoms, and another division would give other shares.", "zero_of_the_shifts": "The blank only adds HfO₂ to HfO₂, which should shift nothing, yet its vacuum step lies 0.26 ± 0.05 V from that of the stack with no layer, for an unknown cause. So the zero of these shifts is unsure by about that much, and those from the blank were mostly more negative than the measured ones.", "threshold_shift_of_all_cells_V": {"mean": -0.818, "standard_error": 0.082, "cells": 128, "mean_from_the_stack_with_no_layer": -0.553}, "r2SCAN": {"vacuum_step_hafnia_less_silica_eV": -1.022, "slab_gap_eV": 3.17, "highest_filled_state_shares": {"O": 0.96, "Si": 0.04, "Hf": 0.0, "Mo": 0.0, "Li": 0.0}, "lowest_empty_state_shares": {"O": 0.38, "Si": 0.01, "Hf": 0.03, "Mo": 0.58, "Li": 0.01}, "threshold_shift_V": -0.832, "largest_force_left_eV_per_angstrom": 1.089, "dopants": {"Li": {"effective_coordination_number": 3.51, "oxygen_bond_angstrom": 1.975, "share_of_its_oxygens_on_Si": 0.45, "share_of_its_oxygens_on_Hf": 0.68}, "Mo": {"effective_coordination_number": 3.83, "oxygen_bond_angstrom": 1.768, "share_of_its_oxygens_on_Si": 0.0, "share_of_its_oxygens_on_Hf": 0.62}}, "Si_O_Si_bridges": 44, "oxygens_on_one_Si": 9, "O_O_bonds": 0}, "structure_from_the_learned_potentials": {"cell_angstrom": [10.5, 10.5, 28.0], "elements": "O O O O O O O O O O Si O O Si O Si O Si Si Si O O Si O Si Si O O O O O O O O O Si Si Si Si O O O O Si Si Si Si O O O O O O Si O Si Si Si O Si Si O O O Si O O O O O O O Hf O O Hf O O O Hf Hf O Hf O Hf Hf Hf Hf O Hf O O Hf O O O Hf Hf Hf O O O O O O O O O O O O Hf Hf O Hf Hf O O O Hf O O Hf O O O O O Hf O O O O O O Hf O O Hf O O O O Hf Mo O Li O Li Li O Mo O O O O Li O O Li Li", "tags": "00000010100110011001011100111000000101111111001101010010101110101011111111121122221111221121212211222221111222121122121111112121212212212211222211111111111111111", "positions_angstrom": [[5.554, 1.892, 6.083], [6.562, 4.452, 5.575], [10.26, 9.547, 7.52], [0.335, 1.472, 8.639], [4.855, 10.169, 7.447], [3.696, 0.195, 5.107], [8.34, 2.426, 14.1], [0.95, 10.071, 5.193], [1.987, 0.406, 11.78], [6.982, 8.707, 7.548], [5.445, 3.518, 6.377], [1.593, 6.363, 15.123], [4.544, 0.876, 11.473], [2.313, 3.588, 6.011], [0.058, 5.784, 7.786], [3.724, 6.764, 9.375], [10.15, 6.629, 13.011], [0.138, 5.9, 6.171], [1.889, 1.726, 8.243], [2.977, 6.001, 15.86], [4.656, 7.613, 8.352], [2.142, 7.004, 9.032], [0.736, 6.754, 11.819], [8.02, 3.748, 9.471], [2.177, 0.62, 5.567], [10.296, 10.442, 8.849], [4.362, 4.832, 11.83], [9.898, 9.946, 11.937], [8.921, 1.853, 11.209], [8.821, 9.131, 5.49], [3.919, 3.954, 5.919], [5.776, 3.847, 7.967], [0.394, 7.495, 5.822], [2.238, 0.575, 7.175], [6.264, 9.827, 5.307], [5.931, 0.384, 10.762], [7.304, 8.705, 5.935], [3.042, 1.44, 11.084], [0.899, 5.895, 9.189], [8.234, 7.08, 15.359], [8.851, 10.384, 9.581], [6.357, 5.61, 10.044], [4.38, 7.193, 10.854], [2.847, 4.587, 10.896], [7.601, 5.665, 6.017], [6.919, 4.729, 8.771], [8.71, 0.234, 11.176], [4.395, 5.982, 15.116], [7.612, 5.646, 7.639], [3.74, 5.144, 9.522], [9.173, 5.46, 5.57], [7.2, 10.4, 11.712], [2.057, 3.175, 7.558], [10.387, 9.056, 5.978], [0.872, 9.695, 9.806], [5.102, 0.3, 5.963], [5.449, 5.985, 11.393], [5.566, 8.991, 8.313], [10.473, 6.576, 10.386], [0.939, 9.72, 11.413], [7.672, 2.733, 10.666], [7.103, 7.134, 5.48], [2.059, 5.778, 11.916], [1.957, 2.213, 5.144], [7.443, 3.626, 13.58], [1.336, 4.87, 5.661], [5.695, 9.624, 9.788], [7.106, 3.511, 11.983], [1.433, 4.514, 9.881], [6.001, 3.866, 14.289], [2.89, 1.47, 9.479], [6.516, 1.742, 10.077], [3.169, 0.7, 18.82], [3.358, 0.922, 14.271], [8.328, 6.992, 19.006], [1.329, 7.291, 21.361], [1.454, 4.557, 19.113], [8.149, 5.053, 14.002], [8.329, 5.925, 22.837], [10.079, 4.626, 22.466], [4.832, 2.042, 21.364], [4.832, 5.922, 22.833], [10.084, 5.486, 18.784], [8.297, 1.628, 19.157], [1.524, 3.107, 17.647], [6.457, 5.735, 15.157], [6.577, 9.874, 22.463], [6.582, 4.629, 22.464], [9.28, 1.602, 16.417], [6.497, 0.621, 18.755], [6.578, 8.402, 21.071], [10.11, 3.91, 17.436], [1.328, 2.04, 21.365], [4.801, 4.602, 18.672], [1.328, 8.731, 22.886], [8.327, 0.673, 22.84], [1.124, 8.291, 17.348], [8.35, 7.978, 17.218], [10.077, 9.876, 22.464], [3.08, 3.151, 21.08], [10.08, 3.152, 21.078], [8.326, 8.731, 22.883], [4.833, 3.482, 22.89], [4.505, 9.495, 16.02], [10.148, 6.602, 16.994], [6.297, 6.933, 17.07], [4.897, 1.818, 19.339], [4.826, 0.672, 22.836], [10.079, 8.402, 21.074], [3.079, 8.403, 21.074], [1.342, 1.736, 19.143], [8.329, 7.29, 21.359], [3.128, 5.732, 18.797], [1.258, 2.358, 15.805], [4.828, 7.29, 21.359], [3.08, 4.626, 22.466], [1.261, 7.077, 19.097], [1.33, 5.921, 22.834], [2.849, 2.998, 11.529], [6.544, 5.568, 18.69], [6.934, 9.372, 17.678], [0.148, 0.981, 13.874], [10.035, 5.89, 14.884], [3.172, 7.146, 17.119], [8.33, 3.483, 22.89], [8.225, 4.431, 19.067], [10.076, 5.873, 20.878], [7.076, 4.603, 16.78], [8.329, 2.039, 21.366], [1.679, 9.217, 15.512], [1.329, 3.48, 22.893], [3.072, 0.624, 20.879], [3.267, 2.03, 17.334], [3.079, 5.875, 20.88], [10.075, 0.624, 20.88], [4.984, 8.411, 17.647], [4.829, 8.73, 22.887], [6.576, 0.624, 20.88], [8.194, 2.957, 17.568], [4.804, 7.09, 19.235], [1.326, 0.671, 22.838], [6.581, 5.874, 20.876], [6.582, 3.153, 21.076], [3.078, 9.877, 22.464], [10.125, 2.192, 14.908], [1.418, 8.26, 11.946], [3.293, 7.273, 12.443], [10.426, 4.019, 14.487], [10.06, 0.456, 18.962], [4.748, 3.399, 12.875], [6.5, 1.921, 17.28], [3.236, 9.758, 14.76], [9.88, 9.211, 17.587], [4.795, 9.88, 18.921], [2.728, 4.716, 16.865], [3.686, 8.752, 13.451], [8.15, 6.552, 12.648], [6.289, 6.444, 12.675], [2.237, 9.592, 18.21], [4.908, 2.921, 17.773], [3.077, 2.214, 15.497]]}, "structure_after_r2SCAN": {"cell_angstrom": [10.5, 10.5, 28.0], "elements": "O O O O O O O O O O Si O O Si O Si O Si Si Si O O Si O Si Si O O O O O O O O O Si Si Si Si O O O O Si Si Si Si O O O O O O Si O Si Si Si O Si Si O O O Si O O O O O O O Hf O O Hf O O O Hf Hf O Hf O Hf Hf Hf Hf O Hf O O Hf O O O Hf Hf Hf O O O O O O O O O O O O Hf Hf O Hf Hf O O O Hf O O Hf O O O O O Hf O O O O O O Hf O O Hf O O O O Hf Mo O Li O Li Li O Mo O O O O Li O O Li Li", "tags": "00000010100110011001011100111000000101111111001101010010101110101011111111121122221111221121212211222221111222121122121111112121212212212211222211111111111111111", "positions_angstrom": [[5.554, 1.892, 6.083], [6.562, 4.452, 5.575], [10.26, 9.547, 7.52], [0.335, 1.472, 8.639], [4.855, 10.169, 7.447], [3.696, 0.195, 5.107], [8.265, 2.922, 14.788], [0.95, 10.071, 5.193], [2.012, 0.44, 11.807], [6.982, 8.707, 7.548], [5.445, 3.518, 6.377], [1.469, 6.652, 14.752], [4.572, 0.93, 11.396], [2.313, 3.588, 6.011], [0.058, 5.784, 7.786], [3.692, 6.786, 9.348], [10.051, 6.833, 12.839], [0.138, 5.9, 6.171], [1.889, 1.726, 8.243], [2.892, 6.35, 15.439], [4.656, 7.613, 8.352], [2.137, 7.026, 8.949], [0.745, 6.822, 11.772], [8.018, 3.801, 9.551], [2.177, 0.62, 5.567], [10.296, 10.442, 8.849], [4.369, 4.873, 11.807], [9.932, 9.939, 11.941], [8.99, 1.836, 11.193], [8.821, 9.131, 5.49], [3.919, 3.954, 5.919], [5.776, 3.847, 7.967], [0.394, 7.495, 5.822], [2.238, 0.575, 7.175], [6.264, 9.827, 5.307], [5.967, 0.406, 10.745], [7.304, 8.705, 5.935], [3.056, 1.482, 11.074], [0.906, 5.923, 9.164], [8.184, 7.488, 15.019], [8.858, 10.355, 9.587], [6.352, 5.64, 10.028], [4.33, 7.236, 10.822], [2.832, 4.631, 10.885], [7.601, 5.665, 6.017], [6.919, 4.729, 8.771], [8.742, 0.225, 11.177], [4.244, 6.452, 14.571], [7.612, 5.646, 7.639], [3.734, 5.173, 9.512], [9.173, 5.46, 5.57], [7.224, 10.418, 11.718], [2.057, 3.175, 7.558], [10.387, 9.056, 5.978], [0.897, 9.728, 9.801], [5.102, 0.3, 5.963], [5.399, 6.044, 11.326], [5.566, 8.991, 8.313], [10.501, 6.649, 10.327], [0.971, 9.747, 11.405], [7.732, 2.742, 10.734], [7.103, 7.134, 5.48], [2.044, 5.813, 11.895], [1.957, 2.213, 5.144], [7.365, 3.835, 13.73], [1.336, 4.87, 5.661], [5.742, 9.641, 9.778], [7.233, 3.397, 12.147], [1.43, 4.548, 9.857], [5.849, 4.152, 14.191], [2.88, 1.466, 9.475], [6.575, 1.778, 10.106], [3.184, 1.129, 18.377], [3.588, 1.438, 13.892], [8.294, 7.482, 18.538], [1.316, 7.727, 20.891], [1.306, 4.914, 18.51], [8.066, 5.31, 13.89], [8.315, 6.361, 22.366], [10.066, 5.062, 21.995], [4.818, 2.478, 20.894], [4.818, 6.358, 22.363], [10.074, 6.02, 18.259], [8.303, 2.112, 18.646], [1.348, 3.402, 17.102], [6.332, 6.216, 14.78], [6.564, 10.311, 21.993], [6.568, 5.065, 21.994], [10.114, 2.356, 16.508], [6.509, 1.107, 18.293], [6.564, 8.838, 20.601], [10.049, 4.8, 16.429], [1.315, 2.476, 20.895], [4.8, 5.043, 18.267], [1.314, 9.167, 22.416], [8.314, 1.109, 22.37], [1.144, 8.802, 16.866], [8.341, 8.54, 16.794], [10.064, 10.312, 21.994], [3.067, 3.588, 20.609], [10.066, 3.588, 20.607], [8.313, 9.168, 22.413], [4.819, 3.918, 22.42], [4.568, 9.927, 15.565], [10.149, 7.292, 16.594], [6.184, 7.423, 16.631], [4.87, 2.283, 18.852], [4.812, 1.109, 22.366], [10.066, 8.838, 20.604], [3.066, 8.839, 20.604], [1.353, 2.114, 18.709], [8.315, 7.726, 20.888], [3.088, 6.09, 18.328], [1.568, 3.04, 15.06], [4.815, 7.726, 20.889], [3.067, 5.062, 21.996], [1.256, 7.517, 18.642], [1.316, 6.357, 22.364], [2.855, 3.041, 11.487], [6.539, 6.018, 18.202], [6.898, 9.865, 17.24], [-0.023, 1.503, 13.477], [9.897, 6.162, 14.768], [3.107, 7.5, 16.667], [8.316, 3.919, 22.42], [8.341, 4.87, 18.48], [10.063, 6.309, 20.408], [6.987, 5.075, 16.408], [8.316, 2.476, 20.895], [1.768, 9.701, 15.042], [1.315, 3.916, 22.423], [3.058, 1.06, 20.409], [3.166, 2.444, 16.885], [3.066, 6.311, 20.409], [10.061, 1.06, 20.41], [4.842, 8.897, 17.278], [4.815, 9.166, 22.417], [6.563, 1.06, 20.409], [8.232, 3.392, 16.964], [4.726, 7.51, 18.787], [1.313, 1.108, 22.368], [6.567, 6.31, 20.406], [6.568, 3.589, 20.606], [3.064, 10.314, 21.994], [10.376, 2.792, 14.548], [1.488, 8.298, 11.904], [3.353, 7.384, 12.574], [10.317, 4.299, 13.642], [10.042, 1.058, 18.382], [4.732, 3.34, 12.757], [6.513, 2.392, 16.804], [3.344, 10.242, 14.301], [9.924, 9.775, 17.146], [4.856, 10.351, 18.571], [2.771, 5.052, 16.431], [3.826, 9.172, 13.056], [8.193, 6.588, 12.338], [6.273, 6.604, 12.561], [2.564, 9.883, 17.667], [4.871, 3.401, 17.316], [3.407, 2.843, 15.092]]}, "run_times": ["melt and quench of 2 cells with the learned potential PET-MAD, 64 runs (161 atoms): 2,026 to 5,312 s each on 4 vCPUs (AMD EPYC, Intel Xeon).", "r²SCAN relaxation, 128 runs (161 atoms): 101 to 1,311 s each on 16 vCPUs (AMD EPYC, Intel Xeon).", "HSE06 single point, 4 runs (161 atoms): 416 to 1,036 s each on 16 vCPUs (AMD EPYC, Intel Xeon)."]}